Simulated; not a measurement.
{"formula": "K2PbPuTe4", "space_group": "P2/m", "property": "refractive index and optical absorption", "method": {"name": "r²SCAN+rVV10 by independent particles, moved to HSE06's gap, without excitons, local fields, phonons or spin–orbit coupling", "program": "dft", "known_error": "We have no test on magnets, and in our tests on 54 other crystals with direct gaps over 1.2 eV, it missed the refractive index measured below the gap by 3% on average."}, "notes": ["In a magnet one shift for all transitions is crude, and those within an ion's own shell, which colour many such crystals, are missing. With Pb and Pu, spin–orbit coupling could lower the edge by anything from almost nothing to about 1.2 eV, and no value from this spectrum is corrected for that. If p, d or f levels of Pb, Pu and Te form a band edge, spin–orbit coupling mixes them, which can brighten a weak or forbidden transition, though not one that parity forbids, and can shrink the spread between polarisations. r²SCAN+rVV10 misplaces the f levels of Pu, so the transitions from or to them are unreliable.", "Spin–orbit coupling, which is left out, splits a partly filled f shell, and may change the gap and this spectrum markedly.", "The onsets share the error of HSE06's gap. We have no test on such magnets, and in our tests on four magnetic dioxides of actinides HSE06 missed the measured gap by 0.3 eV on average.", "The remaining notes are on the crystal's structure and ground state.", "A partly filled 5f shell has several states in r²SCAN, and a calculation can end in one that is up to 0.1 eV per atom above the lowest, with another gap and another ranking of the magnetic orders.", "Without spin–orbit coupling, the gap in r²SCAN+rVV10 of a compound of Pb, Bi or Po can be far wider than the real one, as it is in PbTe and Bi₂Te₃.", "r²SCAN+rVV10 can choose the wrong magnetic order, or give one to a crystal that really has none."], "caution": "Some of these results are doubtful; see the notes after them.", "structure": {"cell": {"a": 7.984, "b": 4.586, "c": 8.437, "beta": 107.91}, "sites": [["K", "1a", 0, 0, 0], ["K", "1e", 0.5, 0.5, 0], ["Pb", "1f", 0, 0.5, 0.5], ["Pu", "1g", 0.5, 0, 0.5], ["Te", "2m", 0.2558, 0, 0.7148], ["Te", "2n", 0.2751, 0.5, 0.289]], "relaxed_in": "r²SCAN+rVV10", "starting_structure": "a calculated one from the Alexandria database"}, "values": {"refractive_index_at_long_wavelengths": 3.54, "electronic_permittivity": 12.5, "refractive_index_at_589_nm": 2.97, "refractive_index_at_589_nm_by_polarisation": {"at 35° from c": 2.65, "at 53° from a": 3.03, "along b": 3.19}, "birefringence_at_long_wavelengths": 1.175, "birefringence_at_589_nm": 0.543, "abbe_number": null, "onset_of_direct_absorption_at_1_per_μm_eV": 0.29, "onset_above_band_gap_eV": 0.2, "onset_of_direct_absorption_at_10_per_μm_eV": 2.37, "direct_absorption_at_589_nm_per_μm": 7.5, "efficiency_of_an_ideal_solar_cell_0.5_μm_thick_by_direct_absorption_percent": 0.2}, "ground_state": {"method": "r²SCAN+rVV10", "program": "dft", "energy_above_hull_meV_per_atom": 24, "magnetic_order": "antiferromagnetic"}, "notes_on_the_results": {"notes": ["Every transition is moved down by 0.14 eV, which makes the least direct gap 0.27 eV, as in HSE06. The band gap in HSE06 is 0.09 eV, and without phonons nothing is absorbed between the two.", "The transition across r²SCAN+rVV10's least direct gap is forbidden or nearly so: its Kane energy 2|p|²/m is under 0.01 eV. The first transition at that point whose mean Kane energy is 1 eV or more lies 2.21 eV higher.", "Some polarisation reaches 1 per μm at 0.28 eV, and at 0.59 eV all of them do, a spread of 0.31 eV. The first polarisation lies along b and the last nearly perpendicular to the ab plane, 90° apart.", "Up to 7 eV, the mean ε₂, smoothed by 0.1 eV, has peaks of 5.8 at 0.7 eV and 11 at 3.5 eV.", "Light of 589 nm lies above the direct gap, so the index there is the real part of a complex one, which we haven't tested and which can change fast with the wavelength. The mean index rises by 0.3518 from 656 to 486 nm, for an Abbe number of 5.6, which doesn't count, since the crystal absorbs at or near those wavelengths.", "Sunlight (AM1.5G) offers 69.0 mA/cm² above the band gap of 0.09 eV, of which a film 500 nm thick on a mirror, with no reflection at its front, absorbs 68.5 by direct transitions. With only the radiative loss of a perfect absorber with that gap, a film's efficiency would be 0.2%.", "The remaining notes are on the crystal's structure and ground state.", "The ground state's moments on plutonium are the spins alone, without the orbital moments that spin–orbit coupling brings. The real moments on plutonium, and their order, may be quite different, or they may vanish."]}, "run_times": {"this_property": ["HSE06 single point with band energies (16 atoms, 16 k-points, bands at 6 k-points, spin-polarised): 23 min on 16 vCPUs (AMD EPYC).", "HSE06 single point with band energies (16 atoms, 16 k-points, bands at 6 k-points, spin-polarised): 14 min on 32 vCPUs (Intel Xeon).", "PBEsol+U single point, 2 runs (16 atoms, 6 k-points, spin-polarised): 48 to 91 s each on 4 vCPUs (Intel Xeon).", "PBEsol+U search for the lowest filling of the orbitals (16 atoms, 6 k-points, spin-polarised, light settings): 13 min on 4 vCPUs (Intel Xeon).", "r²SCAN+rVV10 single point with independent-particle optics, 2 runs (16 atoms, 64 k-points, spin-polarised): 5.2 min (1 k-point for the optics, 46 empty bands) and 33 min (124 empty bands, k·p interpolation between the k-points) on 16 vCPUs.", "Together these used 25 vCPU-hours."]}}